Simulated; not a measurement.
{"formula": "Y8Sn3Te4Se", "space_group": "R-3m", "property": "relaxed structure and formation energy", "method": {"name": "r²SCAN+rVV10", "program": "dft"}, "notes": ["A learned potential took the relaxation's first steps, and DFT finished it. No distortion of lower symmetry was looked for, except any that an order of spins or orbitals brings, so the crystal may be unstable against one.", "The values with spin–orbit coupling rest on a further run, with no atom moved. All the others leave it out.", "The hull is built from a list of measured and predicted phases of these elements, in the same method. Most of those were relaxed by a learned potential and then loosely by DFT, which in a few left the potential's cell as it was.", "In our tests the cohesive energies of 22 transition metals missed by 0.4 eV per atom on average, and a compound carries its elements' errors in proportion.", "The states at the Fermi level are averaged over about 0.1 eV.", "A label such as Y1 counts that element's sites, in the structure's order.", "Our list of phases has no other structure of this formula, so none was compared."], "values": {"formation_energy_eV_per_atom": -1.441, "energy_above_hull_meV_per_atom": 7, "cohesive_energy_eV_per_atom": 5.06, "band_gap_eV": 0.0, "states_at_fermi_level_per_eV_per_atom": 0.25, "unenhanced_sommerfeld_coefficient_mJ_per_K2_per_mol_of_atoms": 0.6, "density_g_per_cm3": 5.94, "volume_Å3_per_atom": 28.95, "magnetic_order": "none", "formation_energy_with_spin_orbit_eV_per_atom": -1.438, "band_gap_with_spin_orbit_eV": 0.0, "states_at_fermi_level_with_spin_orbit_per_eV_per_atom": 0.26, "dimensions_of_bonding": 3, "is_polar": false, "nearest_neighbours_Å": {"Y–Se": 3.0, "Y–Sn": 3.0, "Y–Te": 3.13}, "neighbours": {"Y1": "3 Sn at 3.02 Å and 3 Te at 3.13 Å", "Y2": "1 Se at 3.00 Å, 2 Sn at 3.00 Å and 3 Te (2 at 3.14 and 1 at 3.15 Å) [YSeTe₃, with angles of 87, 90 and 176°]", "Sn": "6 Y (4 at 3.00 and 2 at 3.02 Å) [octahedron]", "Te1": "6 Y at 3.15 Å [TeY₆ octahedron]", "Te2": "6 Y (2 at 3.13 and 4 at 3.14 Å) [TeY₆ octahedron, angles 87 to 93°]", "Se": "6 Y at 3.00 Å [SeY₆ octahedron]"}, "lowest_mixture_of_other_formulas": [{"formula": "Y3SnTe2", "space_group": "C2/c", "share_of_atoms": 0.562, "formation_energy_eV_per_atom": -1.426, "structure_is_from": "Alexandria"}, {"formula": "Y2SnTe", "space_group": "I4_1/amd", "share_of_atoms": 0.25, "formation_energy_eV_per_atom": -1.3, "structure_is_from": "Alexandria"}, {"formula": "Y3SnSe2", "space_group": "C2/c", "share_of_atoms": 0.188, "formation_energy_eV_per_atom": -1.709, "structure_is_from": "Alexandria"}], "energy_above_that_mixture_meV_per_atom": 7}, "structure": {"cell": {"a": 8.666, "c": 21.366}, "sites": [["Y", "6c", 0, 0, 0.2456], ["Y", "18h", 0.1665, 0.8335, 0.5774], ["Sn", "9d", 0.5, 0, 0.5], ["Te", "3a", 0, 0, 0], ["Te", "9e", 0.5, 0, 0], ["Se", "3b", 0, 0, 0.5]], "relaxed_in": "r²SCAN+rVV10", "before_relaxation": {"source": "a calculated one from the Alexandria database", "space_group": "R-3m", "cell": {"a": 8.705, "c": 21.461}, "sites": [["Y", "6c", 0, 0, 0.2462], ["Y", "18h", 0.1661, 0.8339, 0.5778], ["Sn", "9d", 0.5, 0, 0.5], ["Te", "3a", 0, 0, 0], ["Te", "9e", 0.5, 0, 0], ["Se", "3b", 0, 0, 0.5]]}}, "notes_on_the_results": {"notes": ["Through its 3 Te, Y1 shares edges with 3 Y, and corners with 9 Y (Y–Te–Y 87 to 180°). Through its 3 Te and 1 Se, Y2 shares edges with 5 Y, and corners with 10 Y (Y–Se/Te–Y 87 to 180°). That count leaves out Sn.", "The formation energy is relative to hcp Y (ferromagnetic in r²SCAN+rVV10, unlike the real metal; the moments lower that metal by about 40 meV per Y atom), grey Sn, trigonal Te and trigonal Se.", "No lower state came from starting with parallel spins."], "on_the_method": {"known_error": "On compounds with a large volume per atom in our tests, it missed measured formation enthalpies by 0.06 eV per atom and volumes by 1.7% on average. Its competing phases and elements may have used any of our builds. Put on one zero, their energies agreed within 0.13 meV per atom in nine of ten, but about one magnetic run in fifty ended in another state."}}, "run_times": {"relaxation_and_ground_state": ["The learned potential PET-MAD, first guess at the structure, which DFT may not use (16 atoms): 10 s on 4 vCPUs (Intel Xeon).", "r²SCAN+rVV10 single point, 2 runs (16 atoms): 14 s (3×3×3 k-mesh, spin-polarised) and 14 s (4×4×4 k-mesh, light settings) on 4 vCPUs (AMD EPYC).", "r²SCAN+rVV10 single point, 3 runs (16 atoms): from 9 s (4×4×4 k-mesh, spin-polarised, light settings) to 20 s (8×8×8 k-mesh) on 16 vCPUs (AMD EPYC), summing to 39 s.", "r²SCAN+rVV10 relaxation (16 atoms, 108 k-points, 4 steps): 12 s on 16 vCPUs (AMD EPYC).", "r²SCAN+rVV10 single point with band energies (16 atoms, 5×5×5 k-mesh, bands at 65 k-points): 19 s on 16 vCPUs (AMD EPYC).", "r²SCAN+rVV10 single point with density of states (16 atoms, 50 k-points, 400-point k-mesh for the density of states): 15 s on 16 vCPUs (AMD EPYC).", "r²SCAN+rVV10+SOC single point with density of states (16 atoms, 50 k-points, 400-point k-mesh for the density of states): 40 s on 16 vCPUs (AMD EPYC).", "Together these used 36 vCPU-minutes."]}}